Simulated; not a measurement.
{"formula": "Bi2S3", "space_group": "C2/m", "property": "a calculation that gave no result", "of": {"calculation": "a search for hops in a learned potential", "settings": {"ion": "S", "by": "interstitial"}}, "method": {"name": "a search for hops in a learned potential, for the crystal as relaxed in r²SCAN+rVV10", "program": "UPET 0.3.1, and the DFT code"}, "notes": ["The remaining notes are on the crystal's structure and ground state.", "The ground state's two gaps alone don't show whether spin–orbit coupling has inverted the bands.", "Without spin–orbit coupling, the gap in r²SCAN+rVV10 of a compound of Pb, Bi or Po can be far wider than the real one, as it is in PbTe and Bi₂Te₃.", "With spin–orbit coupling a gap in r²SCAN+rVV10 is usually too narrow, unless the bands are inverted, so it needn't be nearer the real one than the gap without."], "structure": {"cell": {"a": 17.387, "b": 4.026, "c": 11.217, "beta": 95.25}, "sites": [["Bi", "4i", 0.1507, 0, 0.467], ["Bi", "4i", 0.1637, 0, 0.0784], ["Bi", "4i", 0.4804, 0, 0.202], ["S", "2a", 0, 0, 0], ["S", "4i", 0.0321, 0, 0.6459], ["S", "4i", 0.2947, 0, 0.3913], ["S", "4i", 0.3234, 0, 0.0865], ["S", "4i", 0.3633, 0, 0.7447]], "relaxed_in": "r²SCAN+rVV10", "starting_structure": "a calculated one from the Alexandria database"}, "ground_state": {"method": "r²SCAN+rVV10", "program": "dft", "energy_above_hull_meV_per_atom": 32, "magnetic_order": "none"}, "notes_on_the_results": {"notes": ["No barrier is given for interstitial S, since the search in the learned potential failed to reach the saddle of a hop that may decide the barrier, and a second search, in PET-OMat, gave no sound path either. So DFT had no sound path to calculate. The search ran in the learned potential PET-MAD, in a supercell of 45 atoms that repeats every 10.6 Å, with the crystal's lattice held. The interstitial and its saddles were then relaxed again in a cell of 315 atoms (20.1 Å), whose energies are given. The potential has no notion of charge. The interstitial can rest in several forms. Form A is a pair of S atoms 2.09 Å apart that share one S2 site. Form B, which is 0.22 eV higher, is a pair of S atoms 2.11 Å apart that share one S4 site. Form C, which is 0.32 eV higher, is at (0.22, 0.50, 0.22), with 2 Bi at 2.75 Å and 1 S at 2.05 Å. Form D, which is 0.27 eV higher, is a pair of S atoms 2.04 Å apart that share one S3 site. Energies are counted from the interstitial's lowest form. The interstitial's lowest hops are one from form A to form D, in which 4 atoms move, but not in step, by 3.52, 2.84, 1.27 and 0.96 Å, with its saddle at 0.43 eV (0.85 in the smaller cell); one from form A to form D, in which 3 atoms move together, by 2.42, 1.27 and 0.96 Å, at 0.74 eV; one from form A to form A, in which 3 atoms move together, by 1.93, 1.28 and 1.27 Å, at 0.75 eV; one from form B to form B, in which 3 atoms move together, by 1.92, 1.19 and 1.17 Å, at 0.76 eV; one from form A to form D, in which 4 atoms move, but not in step, by 2.84, 2.44, 1.27 and 0.96 Å, at 0.86 eV. Of 40 candidate hops, 16 were followed to a saddle. The search dropped 6 of the 40 beforehand, for lying over about 5 eV halfway or for sliding to another resting place. As the potential relaxes them, without DFT, the hops that it followed to a saddle cross the crystal along b at 0.74 eV, which is at best an upper limit. That figure doesn't count as a value. Halfway along, and roughly relaxed by the potential in the smaller cell, one hop whose saddle wasn't reached lies at 0.60 eV. The search broke down there, so that is no result. Its band had its highest image at 4.49 eV when given up, which is no result either. The search was then repeated with PET-OMat as the potential. As the potential relaxes them, without DFT, the hops that it followed to a saddle cross the crystal along b at 0.44 eV, which fails a check and may be far off. That figure doesn't count as a value. Every barrier, place, length and energy here, but the perfect crystal's, comes from structures that the learned potential relaxed and DFT didn't. Fixed settings of the search for hops, unless a run says otherwise: BFGS relaxes the defect's forms to 0.015 eV/Å or for 150 steps, whichever comes first. Each hop is first relaxed halfway along, in up to 5 of the roomiest ways past the atoms in between. Only hops that may bear on a barrier, and a few more, get a band, by one of those ways. Another way gets one only if its middle lies below that band's top, so a lower way can be missed. A band starts with 5 to 9 images between its ends, and has springs of 1 eV/Å² and the improved tangent. FIRE moves it to 0.3 eV/Å or for 25 steps, and then, with its top image climbing and looser limits for the others, to 0.04 eV/Å or for 80 steps. A band that passes a resting place is split there. A top image that hasn't settled is then moved on its own, by BFGS. A hop is given up if its ends relax to other places, if over 0.12 eV/Å is left on its top image, or if an atom jumps over 2.2 Å between images. In a larger cell BFGS relaxes each form and saddle to 0.01 eV/Å or for 110 steps, with a saddle kept from moving along its unstable mode, or along its band if none is found. It counts as lost there if its fastest atom's distance to one of its 4 nearest neighbours changes by over 0.3 Å. Any band still running 120 minutes into the search is stopped, and so is any relaxation at 180 minutes. Fixed settings of the denser bands in PET-MAD: up to 12 hops that still have no saddle, and may decide the easiest path or the barrier that was asked for, get such bands from two starts, and keep the lower. Those have 7 to 35 images between their ends, whatever number the run has set, and springs of 5 eV/Å². FIRE moves them whole for up to 250 steps, and only then do their top images climb, by BFGS. They are given up 220 minutes into the search, and in this potential the search's other two limits on time are 180 minutes longer than usual. Within one search, any second potential only recalculates the energies, with no atom moved, and its figures aren't given here.", "The remaining notes are on the crystal's structure and ground state.", "The crystal lies 32 meV per atom above another structure of this formula, a measured one (COD 9003474) in space group Pnma."]}, "run_times": {"this_calculation": ["The learned potential PET-MAD, relaxations and nudged elastic bands for an interstitial's hops, then single points of the smaller cell in PET-OMat (46 atoms, at least 16 paths, minima and saddles relaxed again with 316 atoms): 4.0 h on 16 vCPUs (AMD EPYC).", "The learned potential PET-OMat, relaxations and nudged elastic bands for an interstitial's hops, then single points of the smaller cell in PET-MAD (46 atoms, at least 22 paths, minima and saddles relaxed again with 316 atoms): 3.0 h on 16 vCPUs (AMD EPYC).", "Together these used 113 vCPU-hours."]}}